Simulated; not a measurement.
{"formula": "MoMnCo2", "space_group": "P4/mmm", "property": "orbital make-up of the electronic states", "method": {"name": "r²SCAN, with Löwdin's projections of the states", "program": "our DFT code", "known_error": "In our tests on 61 crystals, our DFT code and VASP agreed within 0.05 eV on a centre and 1 point on a share nine times in ten, but another choice of orbitals often changes a share by 10 to 60% of itself, and typically moves a centre by 0.1 eV, or by 0.3 for an early metal's d and 0.7 for a metal's p."}, "notes": ["Our DFT code projects the states on free atoms' orbitals, made orthogonal by Löwdin's method, and our own script averages over energy, so counts and shares are approximate.", "A shell's centre is the mean energy of the middle 80% of its filled states, over all its element's atoms, and its marks are the means around their 10% and 90% points. Its count includes its share of the bonds, so a formally empty shell has one too.", "Energies are from the Fermi level, and states are counted down to −12 eV, or −17 for Mo 4d. A shell may have gaps between its marks, so its centre is a mean and needn't be a level. Weight in a distant band can pull a mark far out, and the centre too.", "Densities of states are of both spins, and are converged to about 5%, except beside narrow peaks and in dips. Those at the Fermi level are averaged over about 0.1 eV, so beside a steep edge they take in its tail.", "The rest of the states lies in shells that aren't named, such as most elements' outer s, or in no orbital, as between the atoms. Most metals' empty p shells aren't projected on, so their neighbours' counts and shares take in part of that weight.", "The remaining notes are on the crystal's structure and ground state.", "r²SCAN puts the magnetic metals Cr, Fe and Co too low in energy beside many of their compounds, so one that has been made can seem unstable, most of all where that element is among its competing phases.", "r²SCAN can give a metal moments that are too large, or that the real one lacks, and can choose the wrong order."], "caution": "The crystal's structure or ground state is in some doubt; see the notes after the results.", "values": {"filled_shells": {"Mo 4d": {"electrons_per_atom": 5.5, "centre_eV": -2.91, "lower_mark_eV": -5.1, "upper_mark_eV": -0.5}, "Mn 3d": {"electrons_per_atom": 5.6, "centre_eV": -2.61, "lower_mark_eV": -4.5, "upper_mark_eV": -1.0}, "Co 3d": {"electrons_per_atom": 7.7, "centre_eV": -2.59, "lower_mark_eV": -4.5, "upper_mark_eV": -1.1}}, "states_at_the_fermi_level_per_eV_per_atom": 0.69, "mean_states_per_eV_per_atom_in_ranges_from_the_fermi_level": {"−1.5 to 0 eV": 1.05, "−0.3 to 0 eV": 0.66, "0 to 0.3 eV": 0.52, "0 to 1.5 eV": 0.84}, "shares_at_the_fermi_level_percent": {"Mo 4d": 45, "Co 3d": 26, "Mn 3d": 15, "the rest": 13}, "states_at_the_fermi_level_per_eV_per_atom_of_its_element": {"Mo 4d": 1.24, "Mn 3d": 0.42, "Co 3d": 0.36}}, "structure": {"cell": {"a": 4.21, "c": 2.881}, "sites": [["Mo", "1a", 0, 0, 0], ["Mn", "1c", 0.5, 0.5, 0], ["Co", "2e", 0, 0.5, 0.5]], "relaxed_in": "r²SCAN", "starting_structure": "a calculated one from the Alexandria database"}, "ground_state": {"method": "r²SCAN", "program": "our DFT code", "energy_above_hull_meV_per_atom": 116, "magnetic_order": "ferromagnetic"}, "notes_on_the_results": {"notes": ["Within 1.5 eV of the Fermi level the density of states, per eV and atom and averaged over about 0.1 eV, is highest (2.09) at −1.25 eV. Within 1.5 eV of the Fermi level it is lowest (0.45) at +0.25 eV.", "The remaining notes are on the crystal's structure and ground state.", "The crystal's relaxation moved far from the starting structure."]}, "run_times": {"this_property": ["Our DFT code, r²SCAN single point with density of states (4 atoms, 972 k-points, 5,888-point k-mesh for the density of states, spin-polarised): 52 s on 4 vCPUs (AMD EPYC)."]}}